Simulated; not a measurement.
{"formula": "Sr2PdMoO6", "space_group": "C2/m", "property": "Bader charges", "method": {"name": "r²SCAN, with Bader's analysis of the density", "program": "our DFT code", "known_error": "In our tests on over 100 crystals, our DFT code's and VASP's mean charges of an element differed by 0.01 e in the median, and by about 0.3 e at most, in perchlorates, where our DFT code's match a calculation with all the electrons."}, "notes": ["Sites are numbered by element in the order of the structure's list, and are given only where an element's atoms differ by 0.05 e or more.", "A Bader charge is not an oxidation state: in a salt it's usually smaller, and in an alloy it also counts how the atoms share the space.", "Our own script averages the atoms' charges, and gives any maximum of the density on a bond between two like atoms of a non-metal or metalloid to those atoms.", "The remaining notes are on the crystal's structure and ground state.", "In our tests on compounds of Rh, Ir, Pd, Pt or Au with oxygen or a halogen, the gap in r²SCAN was typically 30 to 50% narrower than HSE06's, which may itself be too wide."], "values": {"mean_charges_e": {"Sr": 1.63, "Pd": 0.92, "Mo": 2.84, "O": -1.17}, "charges_of_unlike_sites_e": {"O1": -1.21, "O2": -1.15}, "mean_basin_volumes_Å3": {"Sr": 16.3, "Pd": 16.4, "Mo": 8.4, "O": 13.1}}, "structure": {"cell": {"a": 10.469, "b": 5.418, "c": 5.2, "beta": 112.91}, "sites": [["Sr", "4i", 0.2329, 0, 0.7151], ["Pd", "2a", 0, 0, 0], ["Mo", "2d", 0, 0.5, 0.5], ["O", "4i", 0.3201, 0, 0.2248], ["O", "8j", 0.0637, 0.2497, 0.3089]], "relaxed_in": "r²SCAN", "starting_structure": "a calculated one from the Alexandria database"}, "ground_state": {"method": "r²SCAN", "program": "our DFT code", "energy_above_hull_meV_per_atom": 103, "magnetic_order": "none"}, "run_times": {"this_property": ["Our DFT code, r²SCAN single point with Bader charges (10 atoms, 294 k-points): 18 s on 4 vCPUs (AMD EPYC)."]}}